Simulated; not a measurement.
{"property": "migration barrier of a dopant or an impurity", "host": "ZnTe", "host_structure": "zinc-blende", "guest": "Ca", "defect": "interstitial Ca", "charge": 2, "unpaired_electrons": 0, "choice_of_charge": "Only this charge was tried. It needn't be the stable one at a given Fermi level.", "definition": "The highest point of the lowest path that was found on which the guest can travel without end in at least one direction, counted from the defect's lowest form (a form is a relaxed local minimum), at a fixed charge and spin. As for diffusion in equilibrium, the path needn't pass through that form, though a guest that starts there has to get out of it first. The guest may take a host atom's site while that atom stays beside it (within 3.3 Å for the lowest form, unless the path has a lower one, and about 4.7 Å on the way, or 0.3 Å more in the larger cell). It leaves out the energy to form the defect, and any trapping at others.", "method": "Plane-wave PAW DFT in our DFT code, on the host's r²SCAN lattice, with the supercell fixed and all atoms free. Forms were relaxed from many starts and joined by climbing-image elastic bands, in r²SCAN at 420 eV, in 64 sites with 2×2×2 k-points. The search then went on from its low forms and hops in 128 sites with one mean-value k-point. In all it took 42 relaxations and 15 bands in r²SCAN. r²SCAN's barrier is from single points on the deciding structures, at 520 eV with 2×2×2 k-points. HSE06's adds to each of those the change from r²SCAN to HSE06 in the 64-site cell, where both relaxed the forms and the bands. HSE06 had no search of its own. The barrier has no spin polarisation. Single points at 420 eV, with the searches' k-points, then tested the lowest form and the highest saddle against r²SCAN's triplet and, if that lay under 2.5 eV above, against a start with opposite spins. Warnings about magnetism can come from those. A charged cell has a uniform background, and no correction, which would nearly cancel in a barrier. There is no zero-point, thermal, spin–orbit or added dispersion term.", "known_errors": "Against measured barriers of interstitials, r²SCAN missed 13 in covalent semiconductors, mostly silicon, by 0.11 eV on average (at worst 0.75 too low); 5 of H, Li and He in TiO₂, SnO₂ and In₂O₃ by 0.42 eV on average (at worst 1.15 too low); and 10 loosely measured ones, most in nitrides, by 0.43 eV on average (at worst 1.15 too low). HSE06 did about as well. None was of a halogen or in HfO₂, ZrO₂ or Al₂O₃, and a measured barrier can include trapping or be along a harder direction. The search can miss a lower form or path. A second one, with other random starts and twice the effort, moved 3 of 97 barriers by over 0.1 eV. VASP, on the same structures, came within 0.02 eV of 18 r²SCAN barriers of closed-shell defects in hosts with a gap, on average, and 0.11 at worst.", "migration_barrier_eV": {"r2SCAN": 1.37, "HSE06": 1.39}, "r2SCAN_barrier_is_for_travel": "in all three dimensions", "directions": {"about": "These are r²SCAN's as relaxed, and those by extent count from form A. Directions and planes are in the conventional cell, and stand for their equivalents, which together may span more dimensions than one path does. All but the lowest had a lighter search, and so are upper bounds.", "r2SCAN_barriers_by_extent_of_travel_eV": {"in all three dimensions": 1.37}}, "path": {"about": "Structures and energies here are r²SCAN's as relaxed, before the final single points, and energies count from form A. A letter stands for all of a form's copies by symmetry, and a hop may be taken either way. Up to five of the lowest forms are listed, with those on the path. Other atoms than those named may lie well off their sites.", "forms": {"A": {"r2SCAN_energy_eV": 0.0, "is": "Ca between the sites. Nearest to the guest are 4 Zn at 2.92 Å and 6 Te at 3.10 Å."}, "B": {"r2SCAN_energy_eV": 0.65, "is": "Ca between the sites. Nearest to the guest are 4 Te at 2.84 Å and 6 Zn at 3.21 to 3.23 Å."}, "C": {"r2SCAN_energy_eV": 1.57, "is": "Ca 0.7 Å from a site of Zn, with a displaced Zn atom 3.0 Å from it. Nearest to the guest are 4 Te at 2.84 to 3.04 Å and 1 Zn at 3.00 Å."}}, "hops": [{"hop": 1, "between": ["A", "B"], "largest_moves": "Ca by 2.6 Å", "r2SCAN_energies_along_it_eV": [0.0, 0.15, 0.43, 0.92, 1.37, 1.13, 0.9, 0.75, 0.65], "is_the_highest": true}], "a_sequence_of_hops_that_repeats": [1, 1], "at_the_highest_saddle": "Nearest to the guest are 3 Te at 2.80 to 2.92 Å and 3 Zn at 3.02 to 3.07 Å."}, "r2SCAN_as_relaxed_by_sites_in_the_supercell_eV": {"64": 1.39, "128": 1.37, "64, for the larger cell's form and saddle": 1.39}, "structures": {"about": "The cells are the host's r²SCAN ones. The atoms are those within 4.5 Å of the guest, in Å from it, as r²SCAN relaxed them. The saddle needn't lie beside the lowest form.", "space_group": "F-43m (216)", "conventional_cell_ang": [[6.114, 0.0, 0.0], [0.0, 6.114, 0.0], [0.0, 0.0, 6.114]], "supercell_ang": [[0.0, 12.227, 12.227], [12.227, 0.0, 12.227], [12.227, 12.227, 0.0]], "lowest_form": ["Ca 0.00 0.00 0.00", "Zn -1.68 -1.68 -1.69", "Zn -1.68 1.68 1.69", "Zn 1.68 -1.70 1.67", "Zn 1.70 1.68 -1.68", "Te 0.00 3.10 0.00", "Te 0.00 0.00 -3.10", "Te 0.00 -0.01 3.10", "Te 3.10 -0.01 0.00", "Te -3.10 0.00 0.00", "Te -0.01 -3.10 0.00"], "highest_saddle": ["Ca 0.00 0.00 0.00", "Te -1.28 -0.64 2.41", "Te 2.45 -0.70 -1.31", "Te -1.07 2.49 -1.08", "Zn -2.78 0.92 0.76", "Zn 1.30 -2.75 -0.02", "Zn 0.58 1.06 -2.83", "Te 2.00 2.27 1.95", "Zn 0.48 0.88 3.68", "Zn 3.75 0.87 0.50", "Te -0.91 -3.65 -1.02", "Zn 0.56 3.96 0.48", "Zn -2.47 -2.11 -2.56", "Te -4.02 -0.63 -0.98", "Te -0.93 -0.63 -4.11"]}, "warnings_in_any_run_including_those_set_aside": {"cutoff_below_recommended": "The cutoff of 420 eV is below the recommended 500 eV.", "neb_end_point": "The last end point is at least 0.652 eV higher than another geometry on the same side of the energy maximum, so the barrier from this end point is underestimated.", "lost_moment": "An atom or the cell lost its initial magnetic moment."}, "run_times": ["a first look at one charge, with several r²SCAN relaxations side by side, in our DFT code (65 atoms): 769 s on 16 vCPUs (AMD EPYC).", "a stretch of the search, which is many r²SCAN relaxations and elastic bands, in our DFT code, 3 runs (65 to 129 atoms): 2,100 to 6,123 s each on 16 vCPUs (AMD EPYC).", "r²SCAN single point, in our DFT code, 2 runs (65 atoms): 89 to 97 s each on 16 vCPUs (AMD EPYC).", "r²SCAN single point, at the higher cutoff and on the finer mesh, in our DFT code, 2 runs (129 atoms): 223 to 297 s each on 16 vCPUs (AMD EPYC).", "relaxations in r²SCAN and then in HSE06, in our DFT code (65 atoms): 444 s on 16 vCPUs (AMD EPYC).", "elastic bands in r²SCAN and then in HSE06, with their ends' relaxations, in our DFT code (65 atoms): 724 s on 32 vCPUs (AMD EPYC).", "HSE06 single point, in our DFT code (65 atoms): 323 s on 16 vCPUs (AMD EPYC).", "r²SCAN single points that test a closed shell against spin-polarised states, in our DFT code (129 atoms): 596 s on 16 vCPUs (AMD EPYC).", "r²SCAN and HSE06 single points that test a closed shell against spin-polarised states, in our DFT code, 2 runs (65 atoms): 1,992 to 2,298 s each on 16 vCPUs (AMD EPYC)."]}